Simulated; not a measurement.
{"formula": "Sr5Au2Zn", "space_group": "I4/mcm", "property": "Mössbauer parameters", "of": {"nucleus": "197Au"}, "method": {"name": "r²SCAN", "program": "dft", "known_error": "Those of linear gold(I) were 11 to 38% too small, and those of square-planar gold(III) up to 1.9 mm/s off, most of all where the measured one is near zero. These runs use the DFT code's usual PAW data, as the ground state did."}, "notes": ["The hyperfine field rests on the calculated magnetic order, leaves out its orbital and dipolar parts, which can be as large, and isn't given as a value. It has hardly been tested at this nucleus, and may be several times off.", "Spin–orbit coupling is left out, which can move the gradients at and beside Au. In our tests it moved some heavy elements' by next to nothing, and Bi's in Bi₂Se₃ by over half.", "The gradients are those of the magnetic state, whose order, uneven filling of the orbitals or slight distortion can give a site a gradient or an asymmetry that the structure's symmetry forbids.", "The line was fitted to shifts from −1.47 to +2.45 mm/s, so one outside that range may be further off."], "caution": "The crystal's structure or ground state is in some doubt; see the notes after the results.", "structure": {"cell": {"a": 8.42, "c": 15.567}, "sites": [["Sr", "4c", 0, 0, 0], ["Sr", "16l", 0.1681, 0.6681, 0.1404], ["Au", "8h", 0.3728, 0.8728, 0], ["Zn", "4a", 0, 0, 0.25]], "relaxed_in": "r²SCAN", "starting_structure": "a calculated one from the Alexandria database"}, "values": {"sites": {"Au": {"isomer_shift_mm_per_s": null, "quadrupole_splitting_mm_per_s": -1.07, "Vzz_1e21_V_per_m2": -10.1, "asymmetry": 0.04, "Vzz_axis": "at right angles to c (towards a neighbouring Au)", "contact_hyperfine_field_T": null}}}, "ground_state": {"method": "r²SCAN", "program": "dft", "energy_above_hull_meV_per_atom": 7, "magnetic_order": "ferromagnetic"}, "notes_on_the_results": {"notes": ["The parameters are for atoms at rest. Velocities are for the γ ray of 77.3 keV. The splitting has the sign of eQVzz, for the ground level's tabulated quadrupole moment Q of +547 mb (Stone, IAEA, INDC(NDS)-0833, 2021).", "At Au the isomer shift comes out as +6.87 mm/s.", "At Au the calculation gives a contact hyperfine field of +4.8 T, counted as positive along the crystal's net spin moment.", "The isomer shift is against a source in Pt, from the density at the nucleus by a straight line that is fitted to the measured shifts of 12 sites. It misses those by nearly a fifth of their range, so the shift isn't given as a value.", "The remaining notes are on the crystal's structure and ground state.", "DFT often gives a metal weak moments that the real one lacks, so this one's may not be real."]}, "run_times": {"this_property": ["r²SCAN single point with electric field gradients (16 atoms, 392 k-points, spin-polarised): 4.8 min on 16 vCPUs (Intel Xeon).", "r²SCAN single point with electric field gradients on a coarser k-mesh as a check (16 atoms, 200 k-points, spin-polarised): 5.8 min on 4 vCPUs (Intel Xeon).", "Together these used 1.7 vCPU-hours."]}}